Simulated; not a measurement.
{"material": "amorphous Si₆₈B₂₂Al₁₀ oxide", "family": "silicate glasses and oxynitrides", "design": {"base": "Si", "second": "Al", "second_percent": 10, "third": "B", "third_percent": 22, "fourth": null, "fourth_percent": 0, "nitrogen": 0}, "nominal_atomic_percent": {"Al": 3.52, "B": 7.75, "O": 64.79, "Si": 23.94}, "method": "One cell of this glass, which learned potentials quenched from the melt and DFT then relaxed. One cell's values scatter about the glass's. Springs kept the hot anions from pairing. So fast a quench leaves more disorder than a real glass has, and the composition may really crystallise or unmix. VASP then calculated the cells in r²SCAN+rVV10 at one k-point, without spin. A cell counts as relaxed if no force is over 0.15 eV/Å. A learned potential proposes how the ions follow a strain or a field, and directions in which it slides are pinned. That can leave one cell's modulus a fifth too high. The moduli are Voigt's averages, an upper bound. Neighbours are counted within 1.32 times the cation's usual distance to its three nearest anions, and their means are over the cations. The mean bond length averages each kind of bond's median. The formation energy is from the elements' crystals and molecules, whose runs had their own cutoff and k-meshes, with no correction. The electrons' responses are plain r²SCAN's. The spectrum is of independent electrons on a finer mesh, with the empty bands raised by HSE06's shift. Tauc's line is fitted where α is 30,000 to 200,000 per cm, and no gap is given where it ends well below the cells' lowest transitions. The index is at 633 nm, from ε∞ in a finite field, with that spectrum's dispersion.", "check_against_measurements": {"summary": "Against measurements on dense films and bulk glasses of oxides and oxynitrides, this method's mean error, and its root-mean-square error in a change, were: density 1% low and 5% (45 cases); Young's modulus 18% low and 21% (29 cases); index 1% high and 3% (34 cases); dielectric constant κ 3% low and 37% (76 cases); Tauc gap 13% low and 23% (31 cases, and 1 with no value). Over amorphous materials of all sorts, they were 1% high and 2% for 50 bond lengths, and 1% high and 13% for 53 coordination numbers. No formation energy or thermal conductivity was compared.", "properties": {"density": {"bar": "met", "least_change_taken_as_resolved": "12%"}, "Young's modulus": {"bar": "missed, with an error in a change of 21% (23% among films), against a bar of 11% and 64% for predicting no change", "least_change_taken_as_resolved": "26%"}, "refractive index": {"bar": "missed, with an error in a change of 4.1% among films, against a bar of 3.5% and 19% for predicting no change", "least_change_taken_as_resolved": "7%"}, "dielectric constant κ": {"bar": "missed, with an error in a change of 37% (45% among films), against a bar of 15% and 90% for predicting no change", "least_change_taken_as_resolved": "57%"}, "Tauc gap": {"bar": "missed, with an error in a change of 23%, against a bar of 9% and 39% for predicting no change", "least_change_taken_as_resolved": "26%"}, "mean bond length": {"bar": "missed, with an error in a change of 2.7% among films, against a bar of 2% and 22% for predicting no change", "least_change_taken_as_resolved": "4%"}, "mean coordination number": {"bar": "missed, with an error in a change of 13% (15% among films), against a bar of 10% and 69% for predicting no change", "least_change_taken_as_resolved": "17%"}}}, "atoms_in_the_cell": {"Al": 3, "B": 7, "O": 63, "Si": 24}, "density_g_per_cm3": 2.148, "youngs_modulus_gpa": 58.892, "mean_coordination": 3.794, "mean_bond_length_angstrom": 1.589, "formation_energy_ev_per_atom": -2.886, "bulk_modulus_gpa": 32.937, "shear_modulus_gpa": 24.498, "failures": [], "structure_from_the_learned_potential": {"cubic_cell_side_angstrom": 11.257, "positions_angstrom": {"Al": [[6.935, 4.743, 6.297], [8.763, 3.246, 8.657], [6.495, 7.207, 2.071]], "B": [[2.585, 2.222, 5.536], [1.92, 6.92, 1.427], [10.237, 5.021, 10.112], [9.611, 5.832, 5.925], [5.773, 4.58, 2.172], [0.029, 11.25, 0.772], [2.139, 11.016, 5.877]], "O": [[2.269, 7.1, 2.73], [11.145, 1.07, 1.594], [3.653, 2.938, 6.284], [6.523, 6.994, 8.154], [6.308, 3.153, 5.924], [1.117, 5.203, 4.1], [5.124, 7.53, 1.075], [10.131, 0.695, 6.581], [8.258, 7.575, 1.156], [9.306, 4.048, 10.109], [1.001, 10.375, 6.17], [1.116, 10.442, 0.944], [9.728, 10.433, 8.601], [3.128, 6.667, 5.12], [0.698, 7.75, 4.718], [3.091, 9.061, 11.219], [4.965, 1.246, 1.183], [3.181, 10.382, 5.311], [5.451, 0.916, 7.118], [5.94, 9.684, 7.953], [7.593, 1.293, 0.725], [11.243, 5.122, 9.164], [11.025, 3.014, 3.341], [1.466, 3.81, 7.419], [3.648, 3.733, 11.252], [4.263, 10.559, 2.993], [1.054, 7.776, 0.816], [10.12, 3.3, 7.593], [3.51, 5.426, 7.38], [10.038, 9.605, 5.25], [6.564, 5.582, 2.56], [9.393, 8.545, 10.333], [4.656, 1.302, 4.693], [7.379, 4.522, 8.174], [5.424, 10.026, 0.604], [2.204, 1.109, 6.156], [0.637, 9.269, 9.921], [11.195, 0.511, 4.198], [8.76, 10.225, 1.772], [5.017, 8.247, 9.816], [10.157, 6.075, 11.03], [2.107, 2.802, 4.46], [1.953, 3.728, 2.042], [3.834, 3.242, 8.778], [6.639, 0.032, 2.723], [8.974, 1.312, 3.009], [7.719, 6.358, 10.275], [7.167, 8.45, 3.104], [9.938, 8.269, 3.059], [8.564, 5.001, 5.852], [8.407, 1.555, 8.573], [10.824, 5.567, 6.558], [10.37, 11.025, 11.035], [9.474, 7.067, 5.343], [2.475, 5.896, 0.722], [4.394, 4.694, 2.3], [6.345, 3.456, 1.629], [4.319, 7.833, 7.15], [5.758, 10.267, 5.342], [5.604, 5.803, 5.877], [7.828, 10.972, 6.815], [5.416, 5.152, 9.801], [5.889, 2.647, 10.402]], "Si": [[3.049, 3.931, 7.566], [11.207, 4.438, 7.673], [1.211, 3.725, 3.468], [10.389, 8.156, 4.624], [4.713, 3.712, 10.056], [6.212, 2.172, 0.669], [5.287, 11.058, 1.837], [5.178, 2.082, 6.032], [9.015, 0.354, 7.718], [1.493, 9.128, 0.053], [6.782, 5.735, 9.14], [4.508, 10.912, 4.551], [3.143, 4.53, 1.294], [6.257, 10.76, 6.814], [10.859, 10.954, 5.565], [5.428, 8.2, 8.27], [10.589, 1.476, 3.049], [1.801, 6.687, 4.21], [4.66, 8.682, 0.066], [8.951, 7.131, 10.972], [8.563, 8.726, 2.365], [8.049, 0.418, 2.034], [10.341, 9.809, 9.938], [4.205, 6.445, 6.306]]}}, "structure_relaxed_by_dft": {"cubic_cell_side_angstrom": 11.243, "positions_angstrom": {"Al": [[6.933, 4.733, 6.279], [8.724, 3.231, 8.653], [6.493, 7.198, 2.082]], "B": [[2.581, 2.239, 5.517], [1.93, 6.922, 1.422], [10.209, 4.996, 10.117], [9.612, 5.812, 5.919], [5.774, 4.574, 2.178], [0.035, 0.003, 0.777], [2.121, 11.005, 5.861]], "O": [[2.287, 7.118, 2.722], [11.13, 1.076, 1.603], [3.654, 2.922, 6.284], [6.528, 6.995, 8.132], [6.305, 3.147, 5.906], [1.095, 5.23, 4.068], [5.128, 7.51, 1.078], [10.109, 0.704, 6.579], [8.236, 7.564, 1.168], [9.27, 4.027, 10.108], [0.986, 10.366, 6.183], [1.121, 10.433, 0.947], [9.699, 10.411, 8.593], [3.126, 6.656, 5.111], [0.709, 7.769, 4.709], [3.092, 9.044, 11.203], [4.965, 1.244, 1.157], [3.162, 10.369, 5.292], [5.437, 0.911, 7.093], [5.926, 9.678, 7.939], [7.598, 1.288, 0.722], [11.224, 5.095, 9.172], [11.007, 3.021, 3.35], [1.466, 3.778, 7.424], [3.661, 3.728, 11.238], [4.25, 10.541, 2.968], [1.048, 7.769, 0.81], [10.095, 3.284, 7.605], [3.499, 5.408, 7.367], [10.009, 9.6, 5.246], [6.568, 5.575, 2.577], [9.388, 8.533, 10.344], [4.64, 1.299, 4.666], [7.371, 4.517, 8.159], [5.431, 10.005, 0.595], [2.175, 1.12, 6.103], [0.637, 9.266, 9.907], [11.185, 0.508, 4.196], [8.75, 10.211, 1.776], [5.02, 8.226, 9.804], [10.131, 6.051, 11.041], [2.129, 2.861, 4.455], [1.949, 3.728, 2.032], [3.851, 3.226, 8.762], [6.627, 0.037, 2.718], [8.96, 1.308, 3.023], [7.71, 6.361, 10.26], [7.154, 8.442, 3.121], [9.928, 8.252, 3.06], [8.559, 4.986, 5.836], [8.369, 1.542, 8.569], [10.822, 5.542, 6.563], [10.355, 11.016, 11.029], [9.485, 7.057, 5.353], [2.493, 5.899, 0.72], [4.392, 4.682, 2.305], [6.342, 3.453, 1.617], [4.305, 7.817, 7.149], [5.74, 10.245, 5.322], [5.597, 5.788, 5.872], [7.816, 10.952, 6.786], [5.411, 5.155, 9.783], [5.911, 2.652, 10.375]], "Si": [[3.049, 3.911, 7.56], [11.195, 4.412, 7.679], [1.203, 3.744, 3.458], [10.383, 8.153, 4.625], [4.722, 3.707, 10.041], [6.22, 2.171, 0.658], [5.28, 11.043, 1.821], [5.172, 2.077, 6.003], [8.99, 0.349, 7.709], [1.494, 9.12, 0.053], [6.778, 5.736, 9.121], [4.489, 10.892, 4.528], [3.146, 4.524, 1.291], [6.244, 10.743, 6.79], [10.837, 10.945, 5.565], [5.423, 8.193, 8.256], [10.574, 1.485, 3.056], [1.804, 6.701, 4.196], [4.66, 8.661, 0.066], [8.937, 7.12, 10.977], [8.549, 8.716, 2.379], [8.042, 0.419, 2.036], [10.324, 9.802, 9.931], [4.197, 6.432, 6.299]]}}, "run_times": ["melt and quench on the learned potential PET-MAD-S 1.6 (with VASP's single points, to correct its pressure), 6 runs (97 to 102 atoms): 4,787 to 9,011 s each on 4 vCPUs (AMD EPYC).", "r²SCAN+rVV10 relaxation in VASP, 6 runs (97 to 102 atoms): 267 to 595 s each on 16 vCPUs (AMD EPYC).", "r²SCAN response to a field in VASP, 4 runs (97 to 102 atoms): 682 to 1,760 s each on 16 vCPUs (AMD EPYC, Intel Xeon).", "r²SCAN+rVV10 force constants in VASP, 4 runs (97 to 102 atoms): 602 to 713 s each on 16 vCPUs (AMD EPYC, Intel Xeon).", "r²SCAN+rVV10 elastic constants in VASP, 6 runs (97 to 102 atoms): 737 to 1,044 s each on 16 vCPUs (AMD EPYC).", "HSE06 levels in VASP, 4 runs (97 to 102 atoms): 137 to 168 s each on 16 vCPUs (AMD EPYC).", "r²SCAN optical spectrum in VASP, 4 runs (97 to 102 atoms): 417 to 656 s each on 16 vCPUs (AMD EPYC, Intel Xeon).", "r²SCAN response to a field in VASP (again, by damped steps, as the Born charges had missed their sum rule), 3 runs (97 to 102 atoms): 944 to 2,067 s each on 16 vCPUs (AMD EPYC, Intel Xeon)."]}